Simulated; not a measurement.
{"formula": "MgMnCo2", "space_group": "P4/mmm", "property": "electric field gradients and quadrupole couplings", "method": {"name": "r²SCAN", "program": "dft", "known_error": "In our tests on 74 crystals, none a known magnet or with a U, 83 quadrupole couplings lay typically 10% from the measured ones, but small ones can be far off, and in four salts with nearly degenerate d orbitals Fe's Mössbauer splittings were mostly 1.6 to 3 times too large."}, "notes": ["The gradients are for atoms at rest. Vzz is the tensor's principal value of largest size. A coupling is the size of eQVzz/h, for the isotope's tabulated quadrupole moment Q (Stone, IAEA, INDC(NDS)-0833, 2021).", "The remaining notes are on the crystal's structure and ground state.", "r²SCAN puts the magnetic metals Cr, Fe and Co too low in energy beside many of their compounds, so one that has been made can seem unstable, most of all where that element is among its competing phases.", "r²SCAN can give a metal moments that are too large, or that the real one lacks, and can choose the wrong order."], "caution": "Some of these results are doubtful; see the notes after them.", "structure": {"cell": {"a": 2.937, "c": 6.01}, "sites": [["Mg", "1a", 0, 0, 0], ["Mn", "1b", 0, 0, 0.5], ["Co", "2h", 0.5, 0.5, 0.2783]], "relaxed_in": "r²SCAN", "starting_structure": "a calculated one from the Alexandria database"}, "values": {"sites": {"Mg": {"Vzz_1e21_V_per_m2": 0.28, "asymmetry": 0.91, "isotope": "25Mg", "quadrupole_coupling_size_MHz": 1.36, "highest_NQR_line_MHz": 0.366}, "Mn": {"Vzz_1e21_V_per_m2": 1.96, "asymmetry": 0.65, "isotope": "55Mn", "quadrupole_coupling_size_MHz": 15.7, "highest_NQR_line_MHz": 4.39}, "Co": {"Vzz_1e21_V_per_m2": -3.01, "asymmetry": 0.93, "isotope": "59Co", "quadrupole_coupling_size_MHz": 30.5, "highest_NQR_line_MHz": 5.94}}}, "ground_state": {"method": "r²SCAN", "program": "dft", "energy_above_hull_meV_per_atom": 220, "magnetic_order": "antiferromagnetic", "kind_of_order_is_decided_in_this_method": false}, "notes_on_the_results": {"notes": ["By Löwdin's projections, Co's d orbitals hold 7.91 electrons, and dxy + dx²−y² − (dxz + dyz)/2 − dz² is −0.08, with z along the axis of Vzz. These counts move charge from anions to cations, so they compare only between sites with like neighbours, and to about 0.03 electron. A positive imbalance makes Vzz more positive, but uneven p orbitals, which aren't counted, often outweigh it.", "At Mg and Mn, a coarser mesh of k-points may change the gradient by up to a quarter, or by 0.04 × 10²¹ V/m² where it is small.", "The gradients are those of the magnetic state, whose order, uneven filling of the orbitals or slight distortion can give a site a gradient or an asymmetry that the structure's symmetry forbids. Where it makes a site's atoms differ, the largest is given. Vzz runs from −3.01 to −2.21 at Co. An NQR line leaves out the hyperfine field of that order, which would split it.", "Where the asymmetry is near 1, Vzz's sign and axis say little.", "The remaining notes are on the crystal's structure and ground state.", "The magnetic order is undecided, since a start with parallel spins from this structure ends lower.", "Relaxed from the crystal's structure, a start with parallel spins ends as low or lower, so the magnetic order is in doubt.", "In its magnetic order, a distortion strains the crystal by up to 1.2% and shifts atoms by up to 0.08 Å, which is averaged out in the structure that is given."]}, "run_times": {"this_property": ["r²SCAN single point with electric field gradients, 2 runs (16 atoms, spin-polarised): 32 s (420 k-points) and 61 s (896 k-points) on 16 vCPUs (AMD EPYC).", "r²SCAN single point (16 atoms, 420 k-points, spin-polarised): 89 s on 16 vCPUs (Intel Xeon).", "Together these used 49 vCPU-minutes."]}}